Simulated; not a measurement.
{"formula": "MnSi4P4", "space_group": "P1", "property": "surface energy and work function", "of": {"face": "(1 1 -1)", "terminations": ["P, with 2 P at 0.18 Å, P at 0.36 Å and Mn at 0.62 Å beneath it as cut", "Si, with 2 Si at 0.30 Å beneath it as cut"]}, "method": {"name": "r²SCAN on a slab", "program": "dft"}, "notes": ["The cut breaks 5.9 Si–P (2.26 to 2.32 Å), 2.0 Mn–P (2.36 Å) and 2.0 Mn–Si (2.34 Å) bonds per nm², for the two new faces together.", "The slab's two sides differ, so its energy and stress are their means, and any pair of numbers is in the order of the terminations.", "The slab is bare and stoichiometric. A learned potential (PET-OMat) chose its cut and starting positions, from which r²SCAN relaxed it, with its middle held.", "The remaining notes are on the crystal's structure and ground state.", "r²SCAN can give a metal moments that are too large, or that the real one lacks, and can choose the wrong order."], "caution": "Some of these results are doubtful; see the notes after them.", "values": {"mean_surface_energy_J_per_m2": null, "work_function_eV": null}, "structure": {"cell": {"a": 4.923, "b": 5.604, "c": 6.11, "alpha": 85.63, "beta": 68.17, "gamma": 70.49}, "sites": [["Mn", "1a", 0, 0, 0], ["Si", "1a", 0.2377, 0.3352, 0.4303], ["Si", "1a", 0.3497, 0.593, 0.8815], ["Si", "1a", 0.6796, 0.7691, 0.2158], ["Si", "1a", 0.8438, 0.966, 0.6919], ["P", "1a", 0.1593, 0.0081, 0.3102], ["P", "1a", 0.3332, 0.2175, 0.7633], ["P", "1a", 0.6282, 0.3987, 0.1169], ["P", "1a", 0.7643, 0.6363, 0.561]], "relaxed_in": "r²SCAN", "starting_structure": "a calculated one from the Alexandria database", "slab": {"atoms": 36, "thickness_A": 11.6, "surface_cell": {"a": 6.1, "b": 8.6, "gamma": 75.0}}}, "ground_state": {"method": "r²SCAN", "program": "dft", "energy_above_hull_meV_per_atom": 33, "magnetic_order": "ferromagnetic"}, "notes_on_the_results": {"notes": ["The slab, or the cell that it's set against, may not have kept the crystal's state of spins and orbitals. So its figures are unreliable, and none is given as a value."], "on_the_method": {"known_error": "None applies, since it gives no value."}}, "run_times": {"this_property": ["The learned potential PET-OMat, first guess at the structure, which DFT may not use (9 atoms): 10 s on 4 vCPUs (Intel Xeon).", "The learned potential PET-OMat, screening and relaxations of candidate slabs, 3 runs (at most 96 atoms): from 59 s (1 face) to 5.0 min (16 faces) on 16 vCPUs, summing to 7.0 min.", "r²SCAN relaxation in a fixed cell, 3 runs (spin-polarised, cell with vacuum): from 48 s (18 atoms, 56 k-points, 7 steps) to 2.3 min (18 atoms, 48 k-points, 15 steps) on 16 vCPUs, summing to 4.8 min.", "r²SCAN single point, 6 runs (spin-polarised): from 34 s (18 atoms, 99 k-points, cell with vacuum) to 3.0 min (36 atoms, 63 k-points, cell with vacuum) on 16 vCPUs (AMD EPYC), summing to 7.8 min.", "Together these used 5.2 vCPU-hours.", "These runs were for 3 cuts of its faces together."]}}